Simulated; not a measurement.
{"formula": "SrPdCuSn2", "space_group": "I-4m2", "property": "optical response and colour of a metal", "method": {"name": "r²SCAN", "program": "dft", "known_error": "In our tests on 21 metals, its reflectance near 633 nm missed the measured one by 4 percentage points in the median, but by 19 to 28 in copper, TiN and AuAl₂, and in an earlier test by 38 in VN."}, "notes": ["The spectrum is that of independent particles, without local fields or spin–orbit coupling. The free electrons' damping isn't calculated, but taken as 0.1 eV. The transitions between bands are smeared by 0.1 eV, and their lifetimes, which would smooth peaks and dips, are left out.", "A reflectance is a flat surface's at normal incidence, and the colour is that of its mirror reflection in daylight. They and ε are means over polarisations. The film is free-standing and has that mean ε, and the sunlight is AM1.5G. The sphere is far smaller than the wavelength, and a value for a range is a mean over photon energy. The dip is the lowest clear local minimum from 390 to 750 nm, and its place is only rough.", "r²SCAN puts the filled d bands of Cu too high, so any transitions from them begin too low, in a true metal by some tenths of an eV.", "The lowest plasmon is taken as the first energy at which ε₁ rises through zero with an ε₂ under 2, or under 5 if that zero is sharp. The strongest peak of energy loss can lie far higher. Over 8 eV ε₁ often grazes zero, so the plasmon can be many eV wide, and another zero could have counted. Its energy hasn't been tested against measurement."], "values": {"unscreened_plasma_energy_of_free_electrons_eV": 5.51, "least_unscreened_plasma_energy_over_polarisations_eV": 5.24, "polarisation_of_plasmon_and_onset": "along c", "lowest_plasmon_eV": 12.27, "interband_onset_eV": null, "reflectance_percent": {"450 nm": 48, "550 nm": 40, "633 nm": 46, "650 nm": 50}, "permittivity_at_633_nm": {"ε1": -2.4, "ε2": 7.4}, "dip_in_reflectance": {"wavelength_nm": 520, "reflectance_percent": 39}, "interband_ε2": {"0.5 eV": 42, "0.75 eV": 15, "1 eV": 13, "1.25 eV": 11, "1.5 eV": 10, "2 eV": 6.8, "3 eV": 9.8, "5 eV": 6.3}, "plasmonic_quality_−ε1/ε2_at_633_nm": 0.32, "colour_CIELAB": {"L*": 70, "a*": 6, "b*": -7, "C*": 9}, "sunlight_absorbed_by_an_opaque_piece_percent": 41, "daylight_through_a_10_nm_film_percent": 44, "width_of_hyperbolic_range_eV": 0.0, "absorption_of_a_small_sphere_in_water_um2_per_um3": {"400 to 700 nm": 23, "700 to 1350 nm": 8.7}, "mean_interband_ε2_from_800_to_2500_nm": 15}, "structure": {"cell": {"a": 4.624, "c": 10.868}, "sites": [["Sr", "2a", 0, 0, 0], ["Pd", "2c", 0, 0.5, 0.25], ["Cu", "2d", 0, 0.5, 0.75], ["Sn", "4e", 0, 0, 0.3656]], "relaxed_in": "r²SCAN", "starting_structure": "a calculated one from the Alexandria database"}, "ground_state": {"method": "r²SCAN", "program": "dft", "energy_above_hull_meV_per_atom": 48, "magnetic_order": "none"}, "notes_on_the_results": {"notes": ["The free electrons' plasma energy is 5.51 eV (5.2 across c and 6.0 along c). The plasmon is given for light polarised along c, where the crystal conducts best. That polarisation's ε₁ first rises through zero at 3.39 eV, but with an ε₂ of 6.3 that is too damped to count as a plasmon. The lowest zero that is sharp, or has little loss, is the plasmon at 12.27 eV.", "Up to 8 eV, the mean ε₂ of the transitions between bands has a local peak of 13 at 2.7 eV. For light polarised along c, the ε₂ of the transitions between bands is already over 1 at 0.3 eV, the lowest energy that is looked at, so no onset is given. A clear window, in which it stays under 1 just above the plasmon, is looked for only where the plasmon lies under 5 eV.", "At 633 nm, by axis, ε is −0.29 + 7.2i across c and −6.7 + 7.9i along c. Depending on the polarisation, it reflects 38% across c and 61% along c, a contrast of 24 points by the unrounded values.", "Between 0.5 and 5 eV, a small sphere of it in water absorbs with its most prominent peak at 1.94 eV, where its cross-section for each volume is 24 μm² per μm³ and ε is −0.78 + 7.4i for the polarisation that absorbs most. By 5 eV that cross-section has risen further, to 80. The sphere's plasmon needs ε₁ near −3.5 and a small ε₂.", "From 1.97 eV to 2.73 eV, ε₁ is negative for one polarisation and positive for another, and that is the widest of several such stretches. But to count as hyperbolic it has to be larger in size than ε₂ in both, and no such range is 0.05 eV wide. Within that stretch it comes nearest at 2.16 eV, where ε is 4.8 + 8.8i across c and −4.5 + 6.2i along c."]}, "run_times": {"this_property": ["r²SCAN single point with independent-particle optics (5 atoms, 512 k-points, 83 bands, k·p interpolation between the k-points): 81 s on 4 vCPUs (AMD EPYC)."]}}